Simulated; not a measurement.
{"formula": "KTlGeS3", "space_group": "C2/m", "property": "spin–orbit splittings at the band edges", "method": {"name": "r²SCAN with spin–orbit coupling", "program": "dft", "known_error": "In our tests on 11 semiconductors with no atom heavier than tellurium, r²SCAN's split-off energies were typically 5% under the measured ones (in Carrier and Wei, arXiv:cond-mat/0403409), while its gaps are usually too narrow, and its spin splittings have had only one test against measurement (Sakano et al., arXiv:1205.3005)."}, "notes": ["The bands, and so the gap, were made self-consistent with spin–orbit coupling, with no atom moved.", "The crystal has an inversion, which with time reversal keeps every level twofold, so no band's spins are split.", "Coordinates of k are in the reciprocal axes of the conventional cell.", "The remaining notes are on the crystal's structure and ground state.", "The gap in r²SCAN+rVV10 is typically 20 to 30% too narrow, by our tests."], "structure": {"cell": {"a": 12.674, "b": 6.643, "c": 9.235, "beta": 123.27}, "sites": [["K", "4i", 0.2, 0, 0.8241], ["Tl", "4i", 0.4009, 0, 0.6109], ["Ge", "4i", 0.1161, 0, 0.1879], ["S", "4g", 0, 0.2523, 0], ["S", "4i", 0.1063, 0, 0.4147], ["S", "4i", 0.3045, 0, 0.235]], "relaxed_in": "r²SCAN+rVV10", "starting_structure": "a calculated one, made by putting other elements into a structure from the Materials Project or the Crystallography Open Database and relaxing it with the learned potential PET-OMat"}, "values": {"r²SCAN_gap_without_the_coupling_eV": 1.97, "r²SCAN_gap_with_the_coupling_eV": 1.93, "valence_top_at": "zone-boundary point k = (0.5, 0.5, 0)", "conduction_bottom_at": "near k = (0, 0, 0.33)", "valence_spin_splitting_meV": 0, "valence_spin_splitting_coefficient_α_eV_Å": 0, "conduction_spin_splitting_meV": 0, "conduction_spin_splitting_coefficient_α_eV_Å": 0}, "ground_state": {"method": "r²SCAN+rVV10", "program": "dft", "energy_above_hull_meV_per_atom": 0, "magnetic_order": "none"}, "notes_on_the_results": {"notes": ["Without the coupling, neither edge is a threefold level that lies clear of the other bands, so no split-off energy is given."]}, "run_times": {"this_property": ["r²SCAN single point, 2 runs (12 atoms): 10 s (120 k-points) and 11 s (36 k-points) on 4 vCPUs.", "r²SCAN single point with band energies, 2 runs (12 atoms, 36 k-points): 12 s (bands at 79 k-points) and 17 s (bands at 53 k-points) on 4 vCPUs.", "r²SCAN single point with band energies (12 atoms, 36 k-points, bands at 11 k-points): 5 s on 16 vCPUs (Intel Xeon).", "r²SCAN+SOC single point with band energies (12 atoms, 36 k-points, with a search for the band edges over many further k-points): 16 s on 16 vCPUs (AMD EPYC).", "Together these used 8.9 vCPU-minutes."]}}